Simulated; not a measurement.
{"formula": "HfNbO4", "space_group": "I4_1md", "property": "piezoelectric response", "method": {"name": "PBEsol+U (U = 3.5 eV on Nb), from the Berry phases and stresses of strained cells, the Born charges and the vibrations at Γ, at 0 K, in its magnetic order and averaged over that order's domains", "program": "dft", "known_error": "In our tests of r²SCAN on three crystals like wurtzite, d₃₃ was 2 to 20% from the measured one, and a soft crystal's coefficients, or those whose electrons' and atoms' parts largely cancel, can be much further off; none of those tests was on a magnet or was in PBEsol+U."}, "notes": ["The coefficients are the independent ones of one structural domain, in Voigt's notation, with x along a and y in the plane of a and b. e is for a held strain, and d for a free crystal.", "The values leave out spin–orbit coupling.", "The remaining notes are on the crystal's structure and ground state.", "r²SCAN can choose the wrong magnetic order, or give one to a crystal that really has none."], "caution": "Some of these results are doubtful; see the notes after them.", "values": {"largest_longitudinal_e_C_per_m2": 0.21, "largest_longitudinal_d_pC_per_N": 0.7, "largest_shear_d_pC_per_N": 1.4, "size_of_hydrostatic_d_pC_per_N": 0.8, "largest_longitudinal_g_mV_m_per_N": 2.4, "largest_thickness_coupling_k2_percent": 0.0, "largest_shear_thickness_coupling_k2_percent": 0.1, "largest_clamped_film_e31f_C_per_m2": 0.13, "largest_harvesting_figure_GPa": 0.1, "e_C_per_m2": {"e15": 0.13, "e31": 0.19, "e33": 0.14}, "d_pC_per_N": {"d15": 1.4, "d31": 0.4, "d33": 0.0}, "elastic_constants_GPa": {"C11": 452, "C12": 32.6, "C13": 179, "C33": 379, "C44": 89.8, "C66": 39.8}}, "structure": {"cell": {"a": 6.786, "c": 6.414}, "sites": [["Hf", "4a", 0, 0, 0], ["Nb", "4a", 0, 0, 0.5034], ["O", "8b", 0, 0.2944, 0.4991], ["O", "8b", 0, 0.3047, 0.0039]], "relaxed_in": "r²SCAN", "starting_structure": "a calculated one from the Alexandria database"}, "ground_state": {"method": "r²SCAN", "program": "dft", "energy_above_hull_meV_per_atom": 87, "magnetic_order": "antiferromagnetic"}, "notes_on_the_results": {"notes": ["In r²SCAN the gap is under 0.3 eV, so the crystal was relaxed again in PBEsol+U, with a U of 3.5 eV on Nb. These results are for that crystal, and the structure that is given is the one from which it began. The new cell is 0.3% smaller, and its gap on the k-mesh is 1.56 eV. Part of any difference from a crystal whose values are in another functional is then the functional's.", "The longitudinal e is largest in size along any direction 45° from c, at +0.21 C/m². Of that, −0.03 comes from the electrons with the atoms held, and +0.24 from the atoms' shifts, to which the vibration at 474 cm⁻¹ (98% O, by kinetic energy) gives +0.45.", "A plate's most nearly longitudinal thickness vibration has a coupling k² of under 0.1%, however the plate is cut. A shear thickness vibration's k² is up to 0.1%, with the normal along any direction normal to c. Its motion is along (x, y, z) = (0.00, 0.00, 1.00) if the normal lies along x, with an e of 0.13 C/m² in size and a stiffness at zero field of 89.8 GPa. The static permittivity along that normal is 34.5.", "In a film that its substrate holds in the plane, the transverse coefficient e₃₁,f, which is the charge on its faces for a stretch in the plane, is up to 0.13 C/m² in size, with the film's normal along (x, y, z) = (0.33, 0.00, 0.95). With that normal, e₃₁,f is +0.13 C/m² for a stretch along (x, y, z) = (0.00, 1.00, 0.00), against +0.05 for one across that. Of the +0.13, +0.06 comes from the electrons with the atoms held, and +0.07 from the atoms' shifts, to which the vibration at 243 cm⁻¹ (43% Hf, 41% O and 16% Nb, by kinetic energy) gives +0.26. The harvesting figure e₃₁,f²/ε is up to 0.1 GPa, with the normal along (x, y, z) = (0.30, 0.00, 0.95), where the film's relative permittivity is 29.6.", "In size, the largest longitudinal d is 0.7 pC/N, along any direction 55° from c. The largest voltage coefficient g of a plate with electrodes on its faces, which is d over the free crystal's permittivity, both along its normal, is 2.4 mV m/N, along any direction 53° from c. The largest shear coefficient of any cut is 1.4 pC/N in size, with the field along any direction normal to c, and the shear in a plane that contains the field. The hydrostatic coefficient, which is the polarisation that an equal pressure on all sides gives, is 0.8 pC/N in size. For a field along the polar axis, in whichever sense gives the larger result, the least of the three principal strain coefficients is 0.0 pC/N. That is no further from zero than its error of 0.8 pC/N, so its sign isn't settled.", "The remaining notes are on the crystal's structure and ground state.", "Against the structure on which the magnetic orders were first compared, the lowest one's relaxation strains the crystal by up to 1.0% and shifts atoms by up to 0.07 Å.", "Without a U, the gap in r²SCAN of a compound with moments on an open d shell can be several times too narrow."]}, "run_times": {"this_property": ["PBEsol+U single point, 4 runs (24 atoms, spin-polarised): from 15 s (18 k-points, light settings) to 41 s (32 k-points) on 4 vCPUs (AMD EPYC), summing to 1.8 min.", "PBEsol+U single point (24 atoms, 128 k-points, spin-polarised): 28 s on 16 vCPUs (AMD EPYC).", "PBEsol+U search for the lowest filling of the orbitals, 2 runs (24 atoms, 16 k-points, spin-polarised, light settings): 15 s to 2.9 min each on 4 vCPUs (AMD EPYC).", "PBEsol+U relaxation (24 atoms, 32 k-points, spin-polarised, 6 steps): 24 s on 16 vCPUs (AMD EPYC).", "PBEsol+U single point with band energies, 2 runs (24 atoms, 128 k-points, spin-polarised): 37 s (bands at 45 k-points) and 54 s (bands at 76 k-points) on 16 vCPUs (AMD EPYC).", "PBEsol+U DFPT Γ-point phonons, permittivity and Born charges with their ground state (24 atoms, 63 k-points, 128-point k-mesh for the field's response in a reduced basis, spin-polarised): 1.7 h on 16 vCPUs (AMD EPYC).", "PBEsol+U single point with Berry-phase polarisation, 9 runs (24 atoms, 144 k-points, spin-polarised): 2.8 to 4.8 min each on 16 vCPUs (AMD EPYC), summing to 33 min.", "Together these used 37 vCPU-hours."]}}